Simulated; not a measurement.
{"formula": "RbBi2", "space_group": "Fd-3m", "property": "relaxed structure and ground state", "method": {"name": "revPBE", "program": "dft", "in_general": "The crystal is relaxed with density functional theory in a plane-wave PAW code, using revPBE, a GGA functional, with spin. DFT starts from a learned potential's guess (PET-MAD or PET-OMat) where that lies near the starting structure, and from the starting structure too where the guess goes far. A few collinear magnetic orders are tried wherever a moment survives, and the relaxation keeps the starting symmetry unless such an order lowers it. All this is at 0 K, for perfectly ordered crystals, without zero-point energy, spin–orbit coupling, a Hubbard U or long-range dispersion forces."}, "values": {"volume_Å3_per_atom": 39.33, "density_g_per_cm3": 7.09, "formation_energy_eV_per_atom": -0.286, "band_gap_eV": 0.0, "magnetic_order": "none"}, "structure": {"origin_choice": 2, "cell": {"a": 9.809}, "sites": [["Rb", "8a", 0.125, 0.125, 0.125], ["Bi", "16d", 0.5, 0.5, 0.5]], "relaxed_in": "revPBE", "starting_structure": "a calculated one from the Materials Project", "before_relaxation": {"space_group": "Fd-3m", "origin_choice": 2, "cell": {"a": 9.603}, "sites": [["Rb", "8a", 0.125, 0.125, 0.125], ["Bi", "16d", 0.5, 0.5, 0.5]]}}, "notes_on_the_results": {"notes": ["Relaxed RbBi₂: space group Fd-3m, 6 atoms in the primitive cell, 39.33 Å³ per atom, 7.09 g/cm³", "Neighbours: Rb has 12 Bi at 4.07 Å and 4 Rb at 4.25 Å. Bi has 6 Bi at 3.47 Å and 6 Rb at 4.07 Å.", "Formation energy: −0.286 eV per atom, from bcc Rb (space group Im-3m) and rhombohedral Bi (space group R-3m).", "The final k-mesh (8×8×8) was chosen by PBEsol single points, as the coarsest of those tried that came within 3 meV per atom and 0.03 GPa of a run with 24,389 points. A metal's energy can swing from one mesh to the next, so the next finer ones needn't come as near.", "Magnetism: no moments. No lower state came from starting with parallel or opposed spins.", "Band gap (revPBE): none, so it is a metal. The density of states at the Fermi level, averaged over about 0.1 eV, is 0.46 per eV per atom. It comes from the bands on a denser k-mesh, of about 3,000 points, which leaves it uncertain by about 5%."]}, "run_times": {"this_calculation": ["revPBE single point, 8 runs: from 3 s (6 atoms, 5×5×5 k-mesh, light settings) to 18 s (12 atoms, 108 k-points, spin-polarised, light settings) on 4 vCPUs (AMD EPYC), summing to 66 s.", "revPBE relaxation, 2 runs (6 atoms): 7 s (6×6×6 k-mesh, 5 steps) and 15 s (8×8×8 k-mesh, 4 steps) on 4 vCPUs.", "PBEsol single point, 5 runs (6 atoms): from 7 s (432 k-points) to 2.3 min (29×29×29 k-mesh) on 4 vCPUs (Intel Xeon), summing to 3.0 min.", "revPBE single point with band energies (6 atoms, 8×8×8 k-mesh, bands at 132 k-points): 15 s on 4 vCPUs (Intel Xeon).", "Together these used 19 vCPU-minutes."]}}